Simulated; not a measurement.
{"material": "amorphous Hf₀.₆Ge₀.₄O₂ on GaN", "family": "amorphous insulators on GaN and silicon carbide", "design": {"channel": "GaN", "host": "Hf", "guest": "Ge", "share": 0.4, "nitrogen": 0}, "what": "one periodic stack of amorphous Hf₀.₆Ge₀.₄O₂ and GaN(0001), with two interfaces", "formula": "Ga120Hf22Ge15H18N120O83", "method": "Quenched from the melt with the learned potential PET-MAD, and partly relaxed in r²SCAN with the channel's inner planes held. The barriers use this stack's line-up, HSE06 edges for the channel, and dielectric-dependent PBE0 edges for the vibrating glass. The channel is two mirrored halves, whose backs are capped with hydrogen and face each other across a gap.", "check_against_measurements": {"summary": "Barriers for holes were compared with 18 photoemission values from three groups, mostly of simple oxides on GaN. A change of insulator within one group's values was 0.63 eV off, against 1.03 eV for predicting no change, but among the metal oxides alone it was hardly better than predicting no change. Barriers for electrons failed the same check (1.6 eV off, no better than no change), and oxynitrides, the interface's own dipole and the other properties are unchecked.", "properties": {"barrier for holes": {"bar": "missed, with an error in a change of 0.63 eV, where 0.5 was allowed and predicting no change gives 1.03", "least_change_taken_as_resolved": "0.65 eV"}}, "failed": {"barrier for electrons": "an error in a change of 1.63 eV, against a bar of 0.50 and 1.60 for predicting no change"}}, "known_limit": "Against 12 measured cases on GaN and SiC, ten of this method's conduction edges were within about 0.8 eV, as often high as low. MgO's was about 3 eV too low, and that of an oxide of Al and Ti 1.5 eV too high. So a change in the barrier for electrons between insulators was no better than predicting none.", "caveats": ["By our own rule, a cell is partly crystallised if its cations' strongest Bragg peak is over half a perfect crystal's. Glassy ones have 0.15 to 0.4 of it, and some lie between.", "The hybrid's gaps of these glasses can miss those of real films by about 2 eV either way. Silica's is 9.9 eV against a measured 8.9 (Afanas'ev and Stesmans, 2000), and MgO's barriers on GaN are 2.3 eV for holes and 0.1 for electrons, against a measured 1.2 and 2.8 (Supardan and colleagues, 2019)."], "against_photoemission": "This very pair wasn't compared. In the check's HfO₂ on GaN, the barrier for holes is 0.31 eV above the median of 2 series of measurements (whose values span 1.3 eV). This design may miss by another amount.", "quench_ps": 13.8, "partly_crystallised": false, "strongest_bragg_peak_of_the_cations": 0.287, "barriers_ev": {"electrons": 1.732, "holes": 1.353}, "r2scan_gap_at_one_k_point_ev": 2.388, "largest_force_left_ev_angstrom": 0.124, "structure_from_learned_potential": {"lattice_angstrom": [[9.567, 5.524, 0.0], [-9.567, 5.524, 0.0], [0.0, 0.0, 46.458]], "sites_fractional": [["Ga", 0.008, 0.5123, 0.6056], ["Ga", 0.1694, 0.8465, 0.6027], ["Ga", 0.0042, 0.0069, 0.6039], ["Ga", 0.1661, 0.3392, 0.604], ["Ga", 0.3383, 0.6713, 0.6024], ["Ga", 0.3335, 0.1768, 0.601], ["Ga", 0.5019, 0.5054, 0.6035], ["Ga", 0.6702, 0.8363, 0.6023], ["Ga", 0.5004, 0.001, 0.6034], ["Ga", 0.6595, 0.3337, 0.607], ["Ga", 0.8351, 0.6717, 0.6038], ["Ga", 0.8317, 0.1681, 0.6037], ["N", 0.1718, 0.6776, 0.5901], ["N", 0.3386, 0.0096, 0.5899], ["N", 0.1655, 0.1731, 0.5887], ["N", 0.335, 0.502, 0.5897], ["N", 0.504, 0.8373, 0.5891], ["N", 0.5026, 0.3403, 0.5893], ["N", 0.6688, 0.6688, 0.5896], ["N", 0.8366, 0.0041, 0.5897], ["N", 0.6658, 0.1711, 0.5913], ["N", 0.8331, 0.5008, 0.593], ["N", 0.9986, 0.8377, 0.5894], ["N", 0.9967, 0.3404, 0.5906], ["Ga", 0.167, 0.6677, 0.548], ["Ga", 0.3343, 0.001, 0.5477], ["Ga", 0.1658, 0.1674, 0.5474], ["Ga", 0.3335, 0.4995, 0.5479], ["Ga", 0.5006, 0.8338, 0.5475], ["Ga", 0.5012, 0.3347, 0.5478], ["Ga", 0.6669, 0.6666, 0.5478], ["Ga", 0.8343, 0.0006, 0.5479], ["Ga", 0.6668, 0.1678, 0.5487], ["Ga", 0.8332, 0.4993, 0.5493], ["Ga", 0.9994, 0.834, 0.5478], ["Ga", 0.9994, 0.3344, 0.5485], ["N", 0.0, 0.5, 0.5343], ["N", 0.1667, 0.8333, 0.5343], ["N", 0.0, 0.0, 0.5343], ["N", 0.1667, 0.3333, 0.5343], ["N", 0.3333, 0.6667, 0.5343], ["N", 0.3333, 0.1667, 0.5343], ["N", 0.5, 0.5, 0.5343], ["N", 0.6667, 0.8333, 0.5343], ["N", 0.5, 0.0, 0.5343], ["N", 0.6667, 0.3333, 0.5343], ["N", 0.8333, 0.6667, 0.5343], ["N", 0.8333, 0.1667, 0.5343], ["Ga", 0.0, 0.5, 0.4921], ["Ga", 0.1667, 0.8333, 0.4921], ["Ga", 0.0, 0.0, 0.4921], ["Ga", 0.1667, 0.3333, 0.4921], ["Ga", 0.3333, 0.6667, 0.4921], ["Ga", 0.3333, 0.1667, 0.4921], ["Ga", 0.5, 0.5, 0.4921], ["Ga", 0.6667, 0.8333, 0.4921], ["Ga", 0.5, 0.0, 0.4921], ["Ga", 0.6667, 0.3333, 0.4921], ["Ga", 0.8333, 0.6667, 0.4921], ["Ga", 0.8333, 0.1667, 0.4921], ["N", 0.1667, 0.6667, 0.4783], ["N", 0.3333, 1.0, 0.4783], ["N", 0.1667, 0.1667, 0.4783], ["N", 0.3333, 0.5, 0.4783], ["N", 0.5, 0.8333, 0.4783], ["N", 0.5, 0.3333, 0.4783], ["N", 0.6667, 0.6667, 0.4783], ["N", 0.8333, 1.0, 0.4783], ["N", 0.6667, 0.1667, 0.4783], ["N", 0.8333, 0.5, 0.4783], ["N", 0.0, 0.8333, 0.4783], ["N", 1.0, 0.3333, 0.4783], ["Ga", 0.1667, 0.6667, 0.4362], ["Ga", 0.3333, 1.0, 0.4362], ["Ga", 0.1667, 0.1667, 0.4362], ["Ga", 0.3333, 0.5, 0.4362], ["Ga", 0.5, 0.8333, 0.4362], ["Ga", 0.5, 0.3333, 0.4362], ["Ga", 0.6667, 0.6667, 0.4362], ["Ga", 0.8333, 1.0, 0.4362], ["Ga", 0.6667, 0.1667, 0.4362], ["Ga", 0.8333, 0.5, 0.4362], ["Ga", 0.0, 0.8333, 0.4362], ["Ga", 1.0, 0.3333, 0.4362], ["N", 0.0, 0.5, 0.4224], ["N", 0.1667, 0.8333, 0.4224], ["N", 0.0, 0.0, 0.4224], ["N", 0.1667, 0.3333, 0.4224], ["N", 0.3333, 0.6667, 0.4224], ["N", 0.3333, 0.1667, 0.4224], ["N", 0.5, 0.5, 0.4224], ["N", 0.6667, 0.8333, 0.4224], ["N", 0.5, 0.0, 0.4224], ["N", 0.6667, 0.3333, 0.4224], ["N", 0.8333, 0.6667, 0.4224], ["N", 0.8333, 0.1667, 0.4224], ["Ga", 0.0, 0.5, 0.3803], ["Ga", 0.1667, 0.8333, 0.3803], ["Ga", 0.0, 0.0, 0.3803], ["Ga", 0.1667, 0.3333, 0.3803], ["Ga", 0.3333, 0.6667, 0.3803], ["Ga", 0.3333, 0.1667, 0.3803], ["Ga", 0.5, 0.5, 0.3803], ["Ga", 0.6667, 0.8333, 0.3803], ["Ga", 0.5, 0.0, 0.3803], ["Ga", 0.6667, 0.3333, 0.3803], ["Ga", 0.8333, 0.6667, 0.3803], ["Ga", 0.8333, 0.1667, 0.3803], ["N", 0.1667, 0.6667, 0.3665], ["N", 0.3333, 1.0, 0.3665], ["N", 0.1667, 0.1667, 0.3665], ["N", 0.3333, 0.5, 0.3665], ["N", 0.5, 0.8333, 0.3665], ["N", 0.5, 0.3333, 0.3665], ["N", 0.6667, 0.6667, 0.3665], ["N", 0.8333, 1.0, 0.3665], ["N", 0.6667, 0.1667, 0.3665], ["N", 0.8333, 0.5, 0.3665], ["N", 0.0, 0.8333, 0.3665], ["N", 1.0, 0.3333, 0.3665], ["H", 0.3333, 1.0, 0.3446], ["H", 0.1667, 0.1667, 0.3446], ["H", 0.3333, 0.5, 0.3446], ["H", 0.5, 0.8333, 0.3446], ["H", 0.6667, 0.6667, 0.3446], ["H", 0.6667, 0.1667, 0.3446], ["H", 0.8333, 0.5, 0.3446], ["H", 0.0, 0.8333, 0.3446], ["H", 1.0, 0.3333, 0.3446], ["Ga", 0.9967, 0.5007, 0.0021], ["Ga", 0.1689, 0.8269, 0.9967], ["Ga", 0.9991, 0.998, 0.0059], ["Ga", 0.1684, 0.3318, 0.998], ["Ga", 0.3303, 0.6554, 0.0026], ["Ga", 0.3319, 0.159, 0.9977], ["Ga", 0.5068, 0.5003, 0.9984], ["Ga", 0.6755, 0.8326, 0.0017], ["Ga", 0.5006, 0.9937, 0.9996], ["Ga", 0.6635, 0.327, 0.9999], ["Ga", 0.8364, 0.6674, 0.9999], ["Ga", 0.8367, 0.1694, 0.0011], ["N", 0.1655, 0.6644, 0.0149], ["N", 0.3335, 0.9937, 0.0124], ["N", 0.1682, 0.165, 0.0131], ["N", 0.3374, 0.491, 0.0138], ["N", 0.5028, 0.8271, 0.0138], ["N", 0.495, 0.3281, 0.0128], ["N", 0.6698, 0.6646, 0.0144], ["N", 0.8367, 0.0042, 0.016], ["N", 0.6654, 0.1617, 0.0139], ["N", 0.8272, 0.4971, 0.0143], ["N", 0.0063, 0.8338, 0.0135], ["N", 0.0031, 0.3355, 0.014], ["Ga", 0.1664, 0.667, 0.0562], ["Ga", 0.333, 0.9988, 0.0549], ["Ga", 0.1687, 0.1683, 0.0558], ["Ga", 0.3342, 0.4981, 0.0557], ["Ga", 0.5004, 0.8329, 0.0559], ["Ga", 0.4989, 0.3328, 0.055], ["Ga", 0.6666, 0.6657, 0.056], ["Ga", 0.8331, 0.0009, 0.0574], ["Ga", 0.6661, 0.166, 0.0558], ["Ga", 0.832, 0.4993, 0.056], ["Ga", 0.0014, 0.8321, 0.0561], ["Ga", 0.001, 0.3338, 0.0558], ["N", 0.0, 0.5, 0.0697], ["N", 0.1667, 0.8333, 0.0697], ["N", 0.0, 0.0, 0.0697], ["N", 0.1667, 0.3333, 0.0697], ["N", 0.3333, 0.6667, 0.0697], ["N", 0.3333, 0.1667, 0.0697], ["N", 0.5, 0.5, 0.0697], ["N", 0.6667, 0.8333, 0.0697], ["N", 0.5, 0.0, 0.0697], ["N", 0.6667, 0.3333, 0.0697], ["N", 0.8333, 0.6667, 0.0697], ["N", 0.8333, 0.1667, 0.0697], ["Ga", 0.0, 0.5, 0.1118], ["Ga", 0.1667, 0.8333, 0.1118], ["Ga", 0.0, 0.0, 0.1118], ["Ga", 0.1667, 0.3333, 0.1118], ["Ga", 0.3333, 0.6667, 0.1118], ["Ga", 0.3333, 0.1667, 0.1118], ["Ga", 0.5, 0.5, 0.1118], ["Ga", 0.6667, 0.8333, 0.1118], ["Ga", 0.5, 0.0, 0.1118], ["Ga", 0.6667, 0.3333, 0.1118], ["Ga", 0.8333, 0.6667, 0.1118], ["Ga", 0.8333, 0.1667, 0.1118], ["N", 0.1667, 0.6667, 0.1256], ["N", 0.3333, 1.0, 0.1256], ["N", 0.1667, 0.1667, 0.1256], ["N", 0.3333, 0.5, 0.1256], ["N", 0.5, 0.8333, 0.1256], ["N", 0.5, 0.3333, 0.1256], ["N", 0.6667, 0.6667, 0.1256], ["N", 0.8333, 1.0, 0.1256], ["N", 0.6667, 0.1667, 0.1256], ["N", 0.8333, 0.5, 0.1256], ["N", 0.0, 0.8333, 0.1256], ["N", 1.0, 0.3333, 0.1256], ["Ga", 0.1667, 0.6667, 0.1677], ["Ga", 0.3333, 1.0, 0.1677], ["Ga", 0.1667, 0.1667, 0.1677], ["Ga", 0.3333, 0.5, 0.1677], ["Ga", 0.5, 0.8333, 0.1677], ["Ga", 0.5, 0.3333, 0.1677], ["Ga", 0.6667, 0.6667, 0.1677], ["Ga", 0.8333, 1.0, 0.1677], ["Ga", 0.6667, 0.1667, 0.1677], ["Ga", 0.8333, 0.5, 0.1677], ["Ga", 0.0, 0.8333, 0.1677], ["Ga", 1.0, 0.3333, 0.1677], ["N", 0.0, 0.5, 0.1815], ["N", 0.1667, 0.8333, 0.1815], ["N", 0.0, 0.0, 0.1815], ["N", 0.1667, 0.3333, 0.1815], ["N", 0.3333, 0.6667, 0.1815], ["N", 0.3333, 0.1667, 0.1815], ["N", 0.5, 0.5, 0.1815], ["N", 0.6667, 0.8333, 0.1815], ["N", 0.5, 0.0, 0.1815], ["N", 0.6667, 0.3333, 0.1815], ["N", 0.8333, 0.6667, 0.1815], ["N", 0.8333, 0.1667, 0.1815], ["Ga", 0.0, 0.5, 0.2236], ["Ga", 0.1667, 0.8333, 0.2236], ["Ga", 0.0, 0.0, 0.2236], ["Ga", 0.1667, 0.3333, 0.2236], ["Ga", 0.3333, 0.6667, 0.2236], ["Ga", 0.3333, 0.1667, 0.2236], ["Ga", 0.5, 0.5, 0.2236], ["Ga", 0.6667, 0.8333, 0.2236], ["Ga", 0.5, 0.0, 0.2236], ["Ga", 0.6667, 0.3333, 0.2236], ["Ga", 0.8333, 0.6667, 0.2236], ["Ga", 0.8333, 0.1667, 0.2236], ["N", 0.1667, 0.6667, 0.2374], ["N", 0.3333, 1.0, 0.2374], ["N", 0.1667, 0.1667, 0.2374], ["N", 0.3333, 0.5, 0.2374], ["N", 0.5, 0.8333, 0.2374], ["N", 0.5, 0.3333, 0.2374], ["N", 0.6667, 0.6667, 0.2374], ["N", 0.8333, 1.0, 0.2374], ["N", 0.6667, 0.1667, 0.2374], ["N", 0.8333, 0.5, 0.2374], ["N", 0.0, 0.8333, 0.2374], ["N", 1.0, 0.3333, 0.2374], ["H", 0.3333, 1.0, 0.2593], ["H", 0.1667, 0.1667, 0.2593], ["H", 0.3333, 0.5, 0.2593], ["H", 0.5, 0.8333, 0.2593], ["H", 0.6667, 0.6667, 0.2593], ["H", 0.6667, 0.1667, 0.2593], ["H", 0.8333, 0.5, 0.2593], ["H", 0.0, 0.8333, 0.2593], ["H", 1.0, 0.3333, 0.2593], ["O", 0.9538, 0.4848, 0.9627], ["Ge", 0.0669, 0.8907, 0.8909], ["O", 0.2958, 0.8419, 0.7821], ["O", 0.5897, 0.9757, 0.7899], ["O", 0.8152, 0.1256, 0.643], ["O", 0.8524, 0.955, 0.7926], ["O", 0.3692, 0.0731, 0.8131], ["O", 0.5022, 0.9565, 0.9601], ["O", 0.4195, 0.4501, 0.7996], ["O", 0.3614, 0.75, 0.8957], ["O", 0.1695, 0.0632, 0.9021], ["O", 0.8974, 0.2756, 0.9067], ["Hf", 0.9502, 0.4733, 0.7964], ["Hf", 0.9208, 0.3196, 0.8659], ["O", 0.277, 0.1045, 0.9601], ["O", 0.1248, 0.4466, 0.8593], ["O", 0.8154, 0.3275, 0.8309], ["O", 0.9368, 0.5311, 0.8741], ["Ge", 0.6758, 0.8753, 0.784], ["Ge", 0.1931, 0.0654, 0.663], ["O", 0.3081, 0.2439, 0.7568], ["Hf", 0.2553, 0.4376, 0.8241], ["O", 0.9749, 0.6013, 0.7018], ["Hf", 0.0178, 0.7351, 0.6697], ["O", 0.8718, 0.7017, 0.9615], ["O", 0.3912, 0.0252, 0.9094], ["Hf", 0.6147, 0.1873, 0.8144], ["Hf", 0.1691, 0.6427, 0.8753], ["Ge", 0.2166, 0.619, 0.6638], ["O", 0.5599, 0.3323, 0.8099], ["Hf", 0.3472, 0.2375, 0.7978], ["O", 0.1619, 0.8975, 0.6405], ["Ge", 0.4802, 0.3358, 0.6616], ["O", 0.1162, 0.452, 0.8001], ["O", 0.5322, 0.5063, 0.6438], ["O", 0.5793, 0.0977, 0.8513], ["O", 0.0259, 0.8502, 0.8539], ["O", 0.2918, 0.6103, 0.9648], ["O", 0.6368, 0.8491, 0.8568], ["Hf", 0.6803, 0.6679, 0.6705], ["O", 0.1227, 0.3607, 0.7377], ["O", 0.5492, 0.9986, 0.6953], ["O", 0.2088, 0.2423, 0.8236], ["O", 0.7668, 0.3573, 0.7212], ["Ge", 0.5199, 0.7372, 0.7284], ["O", 0.1331, 0.7797, 0.9006], ["O", 0.3191, 0.2189, 0.6399], ["O", 0.6656, 0.5174, 0.6951], ["O", 0.6408, 0.4347, 0.7569], ["O", 0.5917, 0.7079, 0.7965], ["Ge", 0.5753, 0.6656, 0.8612], ["Ge", 0.6628, 0.2851, 0.751], ["O", 0.8328, 0.1695, 0.9612], ["Ge", 0.5972, 0.4013, 0.9391], ["O", 0.2512, 0.7887, 0.6785], ["O", 0.0646, 0.6516, 0.8265], ["Ge", 0.7586, 0.9833, 0.8795], ["Hf", 0.3567, 0.7644, 0.9394], ["O", 0.5452, 0.774, 0.9361], ["O", 0.0028, 0.9848, 0.7422], ["O", 0.6748, 0.8605, 0.7459], ["Hf", 0.0017, 0.2066, 0.6671], ["Hf", 0.4548, 0.9538, 0.8785], ["O", 0.3596, 0.089, 0.678], ["Hf", 0.8874, 0.6397, 0.8472], ["O", 0.065, 0.8909, 0.7929], ["Hf", 0.0097, 0.363, 0.9409], ["O", 0.1916, 0.5268, 0.6947], ["Ge", 0.4505, 0.9371, 0.7638], ["Ge", 0.4027, 0.9589, 0.6744], ["O", 0.4501, 0.3005, 0.9168], ["Hf", 0.9845, 0.6492, 0.9337], ["Hf", 0.2952, 0.3603, 0.727], ["O", 0.8766, 0.1212, 0.859], ["O", 0.0373, 0.0483, 0.6431], ["O", 0.6852, 0.6188, 0.8408], ["O", 0.9108, 0.7713, 0.9086], ["O", 0.1252, 0.1523, 0.6925], ["O", 0.4161, 0.8132, 0.7369], ["O", 0.2914, 0.8356, 0.8518], ["O", 0.9254, 0.2885, 0.6924], ["O", 0.6753, 0.8209, 0.6418], ["O", 0.807, 0.9324, 0.9114], ["Hf", 0.7201, 0.7172, 0.9316], ["O", 0.501, 0.9661, 0.6427], ["O", 0.7503, 0.5224, 0.9219], ["Hf", 0.6731, 0.9644, 0.6693], ["O", 0.0578, 0.5887, 0.6449], ["O", 0.1648, 0.7813, 0.9577], ["O", 0.7598, 0.8716, 0.9653], ["O", 0.9615, 0.5302, 0.7557], ["O", 0.7632, 0.279, 0.7799], ["O", 0.8517, 0.0041, 0.6898], ["Hf", 0.8053, 0.5697, 0.727], ["Hf", 0.6365, 0.5489, 0.7952], ["O", 0.61, 0.6381, 0.8958], ["O", 0.6416, 0.0197, 0.9004], ["O", 0.8469, 0.6871, 0.6444], ["O", 0.1354, 0.3119, 0.9595], ["O", 0.5687, 0.5278, 0.959], ["O", 0.1333, 0.3552, 0.6418], ["O", 0.8241, 0.5626, 0.8076], ["O", 0.3959, 0.3446, 0.6919], ["O", 0.5054, 0.1189, 0.7568], ["O", 0.4032, 0.5832, 0.85], ["Ge", 0.9707, 0.9598, 0.7059], ["O", 0.4399, 0.5612, 0.7358], ["Hf", 0.0135, 0.4382, 0.7202], ["Hf", 0.689, 0.9842, 0.9415], ["Hf", 0.2059, 0.8713, 0.8154], ["O", 0.8568, 0.7647, 0.6994], ["O", 0.099, 0.924, 0.6898], ["O", 0.112, 0.5545, 0.9173], ["O", 0.8067, 0.7012, 0.7616], ["Ge", 0.3243, 0.1258, 0.9244], ["O", 0.6057, 0.3033, 0.6458], ["Ge", 0.9304, 0.8761, 0.7721], ["O", 0.5806, 0.7606, 0.6922], ["O", 0.6174, 0.288, 0.9617], ["O", 0.3528, 0.6582, 0.6412]]}, "structure_after_r2scan": {"lattice_angstrom": [[9.567, 5.524, 0.0], [-9.567, 5.524, 0.0], [0.0, 0.0, 46.458]], "sites_fractional": [["Ga", 0.0056, 0.5081, 0.6049], ["Ga", 0.1696, 0.8435, 0.6032], ["Ga", 0.0051, 0.0052, 0.6042], ["Ga", 0.1654, 0.3369, 0.6043], ["Ga", 0.3376, 0.6689, 0.6027], ["Ga", 0.3339, 0.1745, 0.6028], ["Ga", 0.5006, 0.5017, 0.6036], ["Ga", 0.6697, 0.834, 0.602], ["Ga", 0.4984, 0.9981, 0.6039], ["Ga", 0.6587, 0.3308, 0.6072], ["Ga", 0.8356, 0.67, 0.6034], ["Ga", 0.8306, 0.1645, 0.6038], ["N", 0.171, 0.6747, 0.5902], ["N", 0.3377, 0.0076, 0.5901], ["N", 0.1669, 0.172, 0.5892], ["N", 0.3341, 0.4998, 0.5898], ["N", 0.5032, 0.8351, 0.5893], ["N", 0.5015, 0.3374, 0.5896], ["N", 0.6682, 0.6663, 0.5897], ["N", 0.8371, 0.0016, 0.5897], ["N", 0.6649, 0.1679, 0.5915], ["N", 0.8321, 0.4986, 0.5926], ["N", 0.9998, 0.8366, 0.5896], ["N", 0.9959, 0.3368, 0.5907], ["Ga", 0.1672, 0.6678, 0.5481], ["Ga", 0.3342, 0.0012, 0.548], ["Ga", 0.1665, 0.1676, 0.5479], ["Ga", 0.3334, 0.4992, 0.548], ["Ga", 0.5003, 0.8336, 0.5477], ["Ga", 0.5006, 0.3339, 0.5481], ["Ga", 0.6667, 0.6662, 0.5478], ["Ga", 0.8346, 0.0005, 0.5479], ["Ga", 0.6664, 0.1673, 0.5489], ["Ga", 0.8327, 0.4989, 0.5492], ["Ga", 0.9998, 0.8341, 0.5479], ["Ga", 0.9994, 0.3339, 0.5485], ["N", 0.0, 0.5, 0.5343], ["N", 0.1667, 0.8333, 0.5343], ["N", 0.0, 0.0, 0.5343], ["N", 0.1667, 0.3333, 0.5343], ["N", 0.3333, 0.6667, 0.5343], ["N", 0.3333, 0.1667, 0.5343], ["N", 0.5, 0.5, 0.5343], ["N", 0.6667, 0.8333, 0.5343], ["N", 0.5, 0.0, 0.5343], ["N", 0.6667, 0.3333, 0.5343], ["N", 0.8333, 0.6667, 0.5343], ["N", 0.8333, 0.1667, 0.5343], ["Ga", 0.0, 0.5, 0.4921], ["Ga", 0.1667, 0.8333, 0.4921], ["Ga", 0.0, 0.0, 0.4921], ["Ga", 0.1667, 0.3333, 0.4921], ["Ga", 0.3333, 0.6667, 0.4921], ["Ga", 0.3333, 0.1667, 0.4921], ["Ga", 0.5, 0.5, 0.4921], ["Ga", 0.6667, 0.8333, 0.4921], ["Ga", 0.5, 0.0, 0.4921], ["Ga", 0.6667, 0.3333, 0.4921], ["Ga", 0.8333, 0.6667, 0.4921], ["Ga", 0.8333, 0.1667, 0.4921], ["N", 0.1667, 0.6667, 0.4783], ["N", 0.3333, 1.0, 0.4783], ["N", 0.1667, 0.1667, 0.4783], ["N", 0.3333, 0.5, 0.4783], ["N", 0.5, 0.8333, 0.4783], ["N", 0.5, 0.3333, 0.4783], ["N", 0.6667, 0.6667, 0.4783], ["N", 0.8333, 1.0, 0.4783], ["N", 0.6667, 0.1667, 0.4783], ["N", 0.8333, 0.5, 0.4783], ["N", 0.0, 0.8333, 0.4783], ["N", 1.0, 0.3333, 0.4783], ["Ga", 0.1667, 0.6667, 0.4362], ["Ga", 0.3333, 1.0, 0.4362], ["Ga", 0.1667, 0.1667, 0.4362], ["Ga", 0.3333, 0.5, 0.4362], ["Ga", 0.5, 0.8333, 0.4362], ["Ga", 0.5, 0.3333, 0.4362], ["Ga", 0.6667, 0.6667, 0.4362], ["Ga", 0.8333, 1.0, 0.4362], ["Ga", 0.6667, 0.1667, 0.4362], ["Ga", 0.8333, 0.5, 0.4362], ["Ga", 0.0, 0.8333, 0.4362], ["Ga", 1.0, 0.3333, 0.4362], ["N", 0.0, 0.5, 0.4224], ["N", 0.1667, 0.8333, 0.4224], ["N", 0.0, 0.0, 0.4224], ["N", 0.1667, 0.3333, 0.4224], ["N", 0.3333, 0.6667, 0.4224], ["N", 0.3333, 0.1667, 0.4224], ["N", 0.5, 0.5, 0.4224], ["N", 0.6667, 0.8333, 0.4224], ["N", 0.5, 0.0, 0.4224], ["N", 0.6667, 0.3333, 0.4224], ["N", 0.8333, 0.6667, 0.4224], ["N", 0.8333, 0.1667, 0.4224], ["Ga", 0.0, 0.5, 0.3803], ["Ga", 0.1667, 0.8333, 0.3803], ["Ga", 0.0, 0.0, 0.3803], ["Ga", 0.1667, 0.3333, 0.3803], ["Ga", 0.3333, 0.6667, 0.3803], ["Ga", 0.3333, 0.1667, 0.3803], ["Ga", 0.5, 0.5, 0.3803], ["Ga", 0.6667, 0.8333, 0.3803], ["Ga", 0.5, 0.0, 0.3803], ["Ga", 0.6667, 0.3333, 0.3803], ["Ga", 0.8333, 0.6667, 0.3803], ["Ga", 0.8333, 0.1667, 0.3803], ["N", 0.1667, 0.6667, 0.3665], ["N", 0.3333, 1.0, 0.3665], ["N", 0.1667, 0.1667, 0.3665], ["N", 0.3333, 0.5, 0.3665], ["N", 0.5, 0.8333, 0.3665], ["N", 0.5, 0.3333, 0.3665], ["N", 0.6667, 0.6667, 0.3665], ["N", 0.8333, 1.0, 0.3665], ["N", 0.6667, 0.1667, 0.3665], ["N", 0.8333, 0.5, 0.3665], ["N", 0.0, 0.8333, 0.3665], ["N", 1.0, 0.3333, 0.3665], ["H", 0.3333, 1.0, 0.3446], ["H", 0.1667, 0.1667, 0.3446], ["H", 0.3333, 0.5, 0.3446], ["H", 0.5, 0.8333, 0.3446], ["H", 0.6667, 0.6667, 0.3446], ["H", 0.6667, 0.1667, 0.3446], ["H", 0.8333, 0.5, 0.3446], ["H", 0.0, 0.8333, 0.3446], ["H", 1.0, 0.3333, 0.3446], ["Ga", 0.9947, 0.4988, 0.0024], ["Ga", 0.1643, 0.8258, 0.9968], ["Ga", 0.9975, 0.9979, 0.0049], ["Ga", 0.1651, 0.3326, 0.9978], ["Ga", 0.329, 0.6594, 0.0014], ["Ga", 0.329, 0.158, 0.9976], ["Ga", 0.5033, 0.4987, 0.9976], ["Ga", 0.6755, 0.8356, 0.0], ["Ga", 0.5052, 0.9973, 0.9986], ["Ga", 0.6627, 0.3288, 0.9999], ["Ga", 0.8311, 0.6638, 0.0016], ["Ga", 0.8351, 0.1689, 0.0024], ["N", 0.1634, 0.6641, 0.0147], ["N", 0.334, 0.9931, 0.0115], ["N", 0.1663, 0.1657, 0.0128], ["N", 0.3351, 0.494, 0.0127], ["N", 0.503, 0.8292, 0.0131], ["N", 0.4929, 0.328, 0.0126], ["N", 0.6645, 0.6652, 0.0139], ["N", 0.8352, 0.0028, 0.0159], ["N", 0.665, 0.164, 0.0141], ["N", 0.8262, 0.4953, 0.0152], ["N", 0.0027, 0.8333, 0.0136], ["N", 0.002, 0.3348, 0.0147], ["Ga", 0.1662, 0.6669, 0.056], ["Ga", 0.3334, 0.9987, 0.0545], ["Ga", 0.1682, 0.1684, 0.0556], ["Ga", 0.334, 0.4987, 0.055], ["Ga", 0.5006, 0.8331, 0.0553], ["Ga", 0.4987, 0.333, 0.0549], ["Ga", 0.6654, 0.666, 0.0557], ["Ga", 0.8327, 0.0003, 0.0573], ["Ga", 0.6657, 0.1663, 0.0559], ["Ga", 0.8319, 0.4987, 0.0564], ["Ga", 0.0012, 0.8326, 0.0561], ["Ga", 0.0011, 0.334, 0.0561], ["N", 0.0, 0.5, 0.0697], ["N", 0.1667, 0.8333, 0.0697], ["N", 0.0, 0.0, 0.0697], ["N", 0.1667, 0.3333, 0.0697], ["N", 0.3333, 0.6667, 0.0697], ["N", 0.3333, 0.1667, 0.0697], ["N", 0.5, 0.5, 0.0697], ["N", 0.6667, 0.8333, 0.0697], ["N", 0.5, 0.0, 0.0697], ["N", 0.6667, 0.3333, 0.0697], ["N", 0.8333, 0.6667, 0.0697], ["N", 0.8333, 0.1667, 0.0697], ["Ga", 0.0, 0.5, 0.1118], ["Ga", 0.1667, 0.8333, 0.1118], ["Ga", 0.0, 0.0, 0.1118], ["Ga", 0.1667, 0.3333, 0.1118], ["Ga", 0.3333, 0.6667, 0.1118], ["Ga", 0.3333, 0.1667, 0.1118], ["Ga", 0.5, 0.5, 0.1118], ["Ga", 0.6667, 0.8333, 0.1118], ["Ga", 0.5, 0.0, 0.1118], ["Ga", 0.6667, 0.3333, 0.1118], ["Ga", 0.8333, 0.6667, 0.1118], ["Ga", 0.8333, 0.1667, 0.1118], ["N", 0.1667, 0.6667, 0.1256], ["N", 0.3333, 1.0, 0.1256], ["N", 0.1667, 0.1667, 0.1256], ["N", 0.3333, 0.5, 0.1256], ["N", 0.5, 0.8333, 0.1256], ["N", 0.5, 0.3333, 0.1256], ["N", 0.6667, 0.6667, 0.1256], ["N", 0.8333, 1.0, 0.1256], ["N", 0.6667, 0.1667, 0.1256], ["N", 0.8333, 0.5, 0.1256], ["N", 0.0, 0.8333, 0.1256], ["N", 1.0, 0.3333, 0.1256], ["Ga", 0.1667, 0.6667, 0.1677], ["Ga", 0.3333, 1.0, 0.1677], ["Ga", 0.1667, 0.1667, 0.1677], ["Ga", 0.3333, 0.5, 0.1677], ["Ga", 0.5, 0.8333, 0.1677], ["Ga", 0.5, 0.3333, 0.1677], ["Ga", 0.6667, 0.6667, 0.1677], ["Ga", 0.8333, 1.0, 0.1677], ["Ga", 0.6667, 0.1667, 0.1677], ["Ga", 0.8333, 0.5, 0.1677], ["Ga", 0.0, 0.8333, 0.1677], ["Ga", 1.0, 0.3333, 0.1677], ["N", 0.0, 0.5, 0.1815], ["N", 0.1667, 0.8333, 0.1815], ["N", 0.0, 0.0, 0.1815], ["N", 0.1667, 0.3333, 0.1815], ["N", 0.3333, 0.6667, 0.1815], ["N", 0.3333, 0.1667, 0.1815], ["N", 0.5, 0.5, 0.1815], ["N", 0.6667, 0.8333, 0.1815], ["N", 0.5, 0.0, 0.1815], ["N", 0.6667, 0.3333, 0.1815], ["N", 0.8333, 0.6667, 0.1815], ["N", 0.8333, 0.1667, 0.1815], ["Ga", 0.0, 0.5, 0.2236], ["Ga", 0.1667, 0.8333, 0.2236], ["Ga", 0.0, 0.0, 0.2236], ["Ga", 0.1667, 0.3333, 0.2236], ["Ga", 0.3333, 0.6667, 0.2236], ["Ga", 0.3333, 0.1667, 0.2236], ["Ga", 0.5, 0.5, 0.2236], ["Ga", 0.6667, 0.8333, 0.2236], ["Ga", 0.5, 0.0, 0.2236], ["Ga", 0.6667, 0.3333, 0.2236], ["Ga", 0.8333, 0.6667, 0.2236], ["Ga", 0.8333, 0.1667, 0.2236], ["N", 0.1667, 0.6667, 0.2374], ["N", 0.3333, 1.0, 0.2374], ["N", 0.1667, 0.1667, 0.2374], ["N", 0.3333, 0.5, 0.2374], ["N", 0.5, 0.8333, 0.2374], ["N", 0.5, 0.3333, 0.2374], ["N", 0.6667, 0.6667, 0.2374], ["N", 0.8333, 1.0, 0.2374], ["N", 0.6667, 0.1667, 0.2374], ["N", 0.8333, 0.5, 0.2374], ["N", 0.0, 0.8333, 0.2374], ["N", 1.0, 0.3333, 0.2374], ["H", 0.3333, 1.0, 0.2593], ["H", 0.1667, 0.1667, 0.2593], ["H", 0.3333, 0.5, 0.2593], ["H", 0.5, 0.8333, 0.2593], ["H", 0.6667, 0.6667, 0.2593], ["H", 0.6667, 0.1667, 0.2593], ["H", 0.8333, 0.5, 0.2593], ["H", 0.0, 0.8333, 0.2593], ["H", 1.0, 0.3333, 0.2593], ["O", 0.9482, 0.4746, 0.9635], ["Ge", 0.0373, 0.8741, 0.8916], ["O", 0.2694, 0.8132, 0.7784], ["O", 0.5594, 0.946, 0.789], ["O", 0.8126, 0.1166, 0.643], ["O", 0.8241, 0.9246, 0.7923], ["O", 0.3383, 0.0433, 0.8108], ["O", 0.5296, 0.9713, 0.9593], ["O", 0.3895, 0.4205, 0.8001], ["O", 0.3318, 0.7313, 0.8952], ["O", 0.1671, 0.0466, 0.8997], ["O", 0.8575, 0.223, 0.9085], ["Hf", 0.9175, 0.4409, 0.7956], ["Hf", 0.8839, 0.2968, 0.8674], ["O", 0.2648, 0.1031, 0.9603], ["O", 0.0885, 0.4155, 0.8597], ["O", 0.7877, 0.2955, 0.8289], ["O", 0.8891, 0.4914, 0.8714], ["Ge", 0.6477, 0.8463, 0.7835], ["Ge", 0.1958, 0.059, 0.6642], ["O", 0.2833, 0.2186, 0.756], ["Hf", 0.2235, 0.4074, 0.8246], ["O", 0.9587, 0.5782, 0.701], ["Hf", 0.0145, 0.7198, 0.6697], ["O", 0.8374, 0.6666, 0.9633], ["O", 0.3663, 0.9858, 0.9145], ["Hf", 0.5888, 0.1603, 0.8129], ["Hf", 0.1406, 0.6181, 0.8742], ["Ge", 0.2052, 0.5948, 0.6632], ["O", 0.531, 0.301, 0.8068], ["Hf", 0.3152, 0.2089, 0.7972], ["O", 0.1644, 0.8876, 0.6415], ["Ge", 0.5018, 0.3492, 0.6649], ["O", 0.09, 0.4312, 0.8005], ["O", 0.5302, 0.5047, 0.6437], ["O", 0.5432, 0.0876, 0.8517], ["O", 0.9612, 0.8197, 0.8575], ["O", 0.2952, 0.6379, 0.9632], ["O", 0.6162, 0.8183, 0.8518], ["Hf", 0.6809, 0.6678, 0.6691], ["O", 0.1048, 0.3427, 0.7384], ["O", 0.5361, 0.9764, 0.6959], ["O", 0.1757, 0.2126, 0.8231], ["O", 0.7411, 0.3301, 0.7188], ["Ge", 0.5024, 0.712, 0.7269], ["O", 0.0921, 0.7486, 0.8972], ["O", 0.3261, 0.2075, 0.642], ["O", 0.6522, 0.4938, 0.6898], ["O", 0.6159, 0.4076, 0.7543], ["O", 0.5627, 0.6771, 0.7949], ["Ge", 0.5503, 0.6367, 0.8596], ["Ge", 0.6354, 0.2563, 0.7485], ["O", 0.8349, 0.1682, 0.9628], ["Ge", 0.5881, 0.3923, 0.9379], ["O", 0.2386, 0.7642, 0.6792], ["O", 0.0375, 0.6302, 0.8273], ["Ge", 0.7267, 0.9542, 0.8751], ["Hf", 0.3852, 0.7872, 0.9371], ["O", 0.5542, 0.7743, 0.9343], ["O", 0.9862, 0.9595, 0.7431], ["O", 0.6526, 0.8373, 0.7455], ["Hf", 0.9991, 0.1944, 0.667], ["Hf", 0.4208, 0.9371, 0.8775], ["O", 0.3464, 0.064, 0.6821], ["Hf", 0.8552, 0.6126, 0.8458], ["O", 0.0312, 0.8562, 0.7944], ["Hf", 0.9907, 0.348, 0.94], ["O", 0.1725, 0.4975, 0.6937], ["Ge", 0.4275, 0.9094, 0.7609], ["Ge", 0.3888, 0.9368, 0.6749], ["O", 0.4459, 0.2755, 0.9155], ["Hf", 0.9718, 0.6413, 0.9358], ["Hf", 0.2717, 0.3325, 0.7256], ["O", 0.8329, 0.1004, 0.8555], ["O", 0.0401, 0.044, 0.6435], ["O", 0.6484, 0.578, 0.8388], ["O", 0.9163, 0.7915, 0.9191], ["O", 0.1201, 0.1436, 0.6942], ["O", 0.3925, 0.7811, 0.7351], ["O", 0.2653, 0.8146, 0.8502], ["O", 0.9066, 0.2563, 0.6934], ["O", 0.671, 0.8157, 0.6415], ["O", 0.7995, 0.9263, 0.9063], ["Hf", 0.7075, 0.7088, 0.9313], ["O", 0.4935, 0.9577, 0.6431], ["O", 0.7382, 0.5146, 0.92], ["Hf", 0.6671, 0.9576, 0.6695], ["O", 0.0494, 0.5735, 0.6444], ["O", 0.1403, 0.7787, 0.9582], ["O", 0.7631, 0.8799, 0.9635], ["O", 0.9311, 0.5013, 0.7545], ["O", 0.7347, 0.25, 0.7777], ["O", 0.8441, 0.9832, 0.6889], ["Hf", 0.787, 0.5432, 0.7257], ["Hf", 0.6064, 0.5169, 0.7934], ["O", 0.6086, 0.6322, 0.8938], ["O", 0.603, 0.9784, 0.8972], ["O", 0.8493, 0.6856, 0.6439], ["O", 0.1324, 0.3237, 0.9592], ["O", 0.5478, 0.5131, 0.9572], ["O", 0.1293, 0.35, 0.6423], ["O", 0.796, 0.5328, 0.8059], ["O", 0.3877, 0.3253, 0.6926], ["O", 0.4801, 0.0881, 0.7535], ["O", 0.3734, 0.5508, 0.8516], ["Ge", 0.9571, 0.9387, 0.7066], ["O", 0.4239, 0.5361, 0.734], ["Hf", 0.9941, 0.413, 0.7196], ["Hf", 0.7117, 0.0022, 0.9372], ["Hf", 0.1843, 0.8403, 0.8121], ["O", 0.8409, 0.7408, 0.7007], ["O", 0.0826, 0.9089, 0.689], ["O", 0.0633, 0.5198, 0.9137], ["O", 0.783, 0.6729, 0.7604], ["Ge", 0.3111, 0.106, 0.9248], ["O", 0.6098, 0.3012, 0.6458], ["Ge", 0.9026, 0.8464, 0.772], ["O", 0.5719, 0.7462, 0.6913], ["O", 0.6163, 0.2884, 0.9619], ["O", 0.3477, 0.6495, 0.6415]]}, "definitions": "The barrier for holes is the channel's valence edge less the insulator's, and that for electrons is the insulator's conduction edge less the channel's. By our own rule, the glass's valence edge passes over one filled level for every 20 anions, which in oxides usually puts it 0.2 to 0.7 eV under the highest, and with nitrogen can put it further. Its conduction edge passes over up to as many empty levels that are spread over fewer than ten atoms.", "run_times": ["r²SCAN and HSE06 on the channel's crystal (4 atoms): 11 s on 16 vCPUs (Intel Xeon).", "melt, quench and vibrations of the glass with PET-MAD, 6 runs (105 atoms): 2,201 to 2,334 s each on 4 vCPUs (AMD EPYC).", "r²SCAN relaxation of the glass in the DFT code, 6 runs (105 atoms): 218 to 777 s each on 16 vCPUs (AMD EPYC, Intel Xeon).", "levels of the glass in the DFT code, once with HSE06 and twice with dielectric-dependent PBE0, 6 runs (105 atoms): 454 to 1,635 s each on 16 vCPUs (AMD EPYC, Intel Xeon).", "melt and quench of the insulator on the channel with PET-MAD, 10 runs (288 atoms): 1,065 to 1,591 s each on 16 vCPUs (AMD EPYC).", "r²SCAN relaxation of the stack in the DFT code, 10 runs (378 atoms): 314 to 1,079 s each on 16 vCPUs (AMD EPYC, Intel Xeon)."]}